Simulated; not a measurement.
{"formula": "CuHg2F8", "space_group": "C2/m", "property": "magnetic ground state among collinear orders", "method": {"name": "r²SCAN", "program": "dft", "known_error": "On oxides and halides that come out as metals without a U in our tests, it told rightly whether a magnet has a net moment or is an antiferromagnet in 25 of 44, and gave moments to 32 of 38 that have no magnetic order. Its competing phases and elements may have used any of our builds. Put on one zero, their energies agreed within 0.13 meV per atom in nine of ten, but about one magnetic run in fifty ended in another state."}, "notes": ["The moments are spins alone, and a site's is that within a sphere whose radius is about 0.4 of its atom's shortest bond.", "A label such as F2 counts that element's sites, in the structure's order.", "The values with spin–orbit coupling rest on a further run, with no atom moved and the spins started along c. All the others leave it out.", "Without a U, r²SCAN can turn an insulating oxide or halide with moments into a metal.", "r²SCAN can give a metal moments that are too large, or that the real one lacks, and can choose the wrong order."], "caution": "Some of these results are doubtful; see the notes after them.", "structure": {"cell": {"a": 9.201, "b": 7.139, "c": 4.584, "beta": 108.95}, "sites": [["Cu", "2a", 0, 0, 0], ["Hg", "4i", 0.3352, 0, 0.6562], ["F", "4i", 0.1191, 0, 0.7555], ["F", "4i", 0.412, 0, 0.2061], ["F", "8j", 0.1321, 0.1796, 0.2503]], "relaxed_in": "r²SCAN", "starting_structure": "a calculated one from the Alexandria database"}, "values": {"magnetic_order": "antiferromagnetic", "kind_of_order_is_decided_in_this_method": false, "net_moment_μB_per_formula_unit": 0.0, "site_moments_μB": {"Cu": [0.82, -0.82], "Hg": [0.04, -0.04], "F2": [0.05, -0.05], "F3": [0.09, -0.09]}, "with_spin_orbit": {"sizes_of_spin_moments_μB": {"Cu": 0.85}}, "without_it_on_the_same_k_points": {"sizes_of_spin_moments_μB": {"Cu": 0.82}}, "list_of_orders": [{"order": "parallel spins", "energy_meV_per_magnetic_atom": 0}, {"order": "the ground state's order (spins opposed in all of the Cu–Cu pairs at 4.62 Å and none at 5.79 Å)", "energy_meV_per_magnetic_atom": 4.0}, {"order": "spins opposed in none of the Cu–Cu pairs at 4.62 Å and 1/4 at 5.79 Å", "energy_meV_per_magnetic_atom": 20}, {"order": "spins opposed in all of the Cu–Cu pairs at 4.62 Å and half at 5.79 Å", "energy_meV_per_magnetic_atom": 33}]}, "ground_state": {"method": "r²SCAN", "program": "dft", "energy_above_hull_meV_per_atom": 26}, "notes_on_the_results": {"notes": ["By their coarse meshes of k-points, the list's energies can be several meV off.", "The magnetic order is undecided, since the lowest states are too close to rank with confidence. One of them has a net moment of 1.0 μB per formula unit, and the values are for another. Spins are opposed in all of the Cu–Cu pairs at 4.58 Å and in none at 5.82 Å. The spins form alternating (001) layers, 4.3 Å apart.", "This is the lowest state found from eight collinear starts. The list's distances and energies, per Cu, are from rougher runs with fewer k-points, on the structure relaxed from parallel spins. With the two compared states relaxed and with the full k-points, this state lies 0.9 meV per Cu below parallel spins. The list leaves out further states, from +33 up."]}}